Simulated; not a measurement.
{"formula": "KTaP2O6(P2O7)", "space_group": "P2_12_12_1", "property": "point defect", "of": {"defect": "O vacancy", "site": ["O", "4a", 0.0989, 0.399, 0.9158]}, "method": {"name": "HSE06 supercell at one k-point, with the atoms held where r²SCAN left them after a search in PBEsol, and corrected for its size", "program": "VASP 6.6.1, with our DFT code for the band gap and the permittivities, and pydefect 0.10.1 for the correction", "known_error": "Seven anion vacancies' levels were 0.5 eV from measured ones on average."}, "notes": ["Only the nearest neighbours are listed, so longer bonds may be left out.", "In such a compound of Ta, HSE06's gap may be too wide as well as too narrow, and the levels' depths err with it.", "The remaining notes are on the crystal's structure and ground state.", "In a wide-gap oxide of Ti, V, Nb, Ta, Mo or W, the gap in r²SCAN is typically 0 to 15% below the measured edge of absorption, by our tests.", "With spin–orbit coupling a gap in r²SCAN is usually too narrow, so it needn't be nearer the real one than the gap without."], "caution": "Some of these results are doubtful; see the notes after them.", "structure": {"cell": {"a": 7.072, "b": 8.453, "c": 17.972}, "sites": [["K", "4a", 0.2402, 0.2006, 0.024], ["Ta", "4a", 0.2273, 0.7812, 0.7906], ["P", "4a", 0.0587, 0.7868, 0.073], ["P", "4a", 0.0803, 0.3921, 0.5729], ["P", "4a", 0.0992, 0.8418, 0.3207], ["P", "4a", 0.0984, 0.4005, 0.8344], ["O", "4a", 0.0083, 0.2688, 0.5119], ["O", "4a", 0.0052, 0.8328, 0.8542], ["O", "4a", 0.042, 0.557, 0.5543], ["O", "4a", 0.0523, 0.8414, 0.4], ["O", "4a", 0.0683, 0.3005, 0.2317], ["O", "4a", 0.0833, 0.8321, 0.7022], ["O", "4a", 0.0989, 0.399, 0.9158], ["O", "4a", 0.1168, 0.2394, 0.3828], ["O", "4a", 0.1346, 0.563, 0.7976], ["O", "4a", 0.15, 0.9361, 0.0919], ["O", "4a", 0.185, 0.9974, 0.2905], ["O", "4a", 0.1978, 0.6384, 0.0787], ["O", "4a", 0.2436, 0.7075, 0.2961]], "relaxed_in": "r²SCAN", "starting_structure": "a calculated one from the Materials Project"}, "values": {"host_band_gap_eV": 5.43, "stable_charges": [2, 0], "further_charges_may_be_stable": true, "transition_levels": [{"charges": "+2/0", "above_valence_band_eV": 2.41, "below_conduction_band_eV": 3.02}]}, "ground_state": {"method": "r²SCAN", "program": "our DFT code", "energy_above_hull_meV_per_atom": 0, "magnetic_order": "none"}, "notes_on_the_results": {"notes": ["Charges from +2 to 0 were calculated, in a supercell of 152 atoms whose images lie 11.0 Å apart. There, at one mean-value k-point, away from Γ, VASP relaxed eight defect structures with PBEsol, and then, with r²SCAN, the best at each charge that the defect held. A relaxation stops, often at its first step in the second functional, once it is predicted to gain under 4 meV more in the first or 8 meV in the second, and that gain is counted. One that runs out of steps may have up to 50 meV left. The size correction (after Kumagai and Oba) uses a static permittivity of 6.5 to 8.0 by axis. Of three sites it is on the one that is lowest at a charge of +2, by 0.47 and 1.91 eV in PBEsol. Its other charges were started only there, and on another site its levels may differ. Of the 13 sites that O has, only three were calculated.", "VASP then ran HSE06 on three of the defect's structures and on the perfect cell, with the atoms held. Those are the states that were stable in r²SCAN or might become so, and the hybrid hasn't tested any other charge. The valence-band top is the perfect cell's highest level, moved by r²SCAN's step from its k-point to the true top, and the gap of 5.4 eV is HSE06's by our DFT code. These values leave out spin–orbit coupling, which narrows the ground state's gap by 0.11 eV.", "As the Fermi level rises through the gap, the defect's charge goes from +2 to 0. (+2/0) lies 2.41 eV above the valence-band top and 3.02 eV below the conduction-band bottom. It takes more than one electron at once (negative U), and there the charge +1 lies 0.36 eV higher. No negative state was found to be stable in the gap.", "Counting from the valence-band top, the study from r²SCAN's energies, in the same gap, has (+2/0) at 2.42 eV.", "At a charge of +2, one P atom nearby moves 1.6 Å away from the site, and then has 4 O at 1.48 to 1.65 Å. At a charge of 0, its nearest P (at first 1.46 Å away) moves about 0.15 Å inwards.", "No run was made at a negative charge, since the search stops where PBEsol shows no level of the defect's own for more electrons, so such a state isn't ruled out.", "The remaining notes are on the crystal's structure and ground state.", "The ground state's band edges weren't searched for again with spin–orbit coupling, so its gap with that may be too wide."]}, "run_times": {"this_property": ["Our DFT code, HSE06 single point with band energies (76 atoms, 9 k-points, bands at 1 k-point): 7.1 min on 32 vCPUs (AMD EPYC).", "Our DFT code, r²SCAN single point with band energies (76 atoms, 16 k-points, bands at 4 k-points): 94 s on 16 vCPUs (Intel Xeon).", "Our DFT code, r²SCAN DFPT Γ-point phonons, permittivity and Born charges with their ground state (76 atoms, 8 k-points, further k-points of its own for the field's response): 23 min on 16 vCPUs (Intel Xeon).", "pydefect, finite-size charge corrections, 10 runs: 2 to 4 s each on 4 vCPUs, summing to 26 s.", "Its runs, timed or not, include those on the perfect crystal, and the semilocal search for the defect's structures."]}}